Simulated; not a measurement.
{"formula": "YRh6As4", "space_group": "P-6m2", "property": "plasma frequency and Fermi velocity", "method": {"name": "r²SCAN", "program": "The DFT code and BoltzTraP2 26.3.1", "known_error": "In our tests on 28 metals, its plasma frequencies missed the measured ones by 13% in the median and were mostly too high, most of all in the magnets Fe and FeSn, at 1.7 and 2.6 times the measured."}, "notes": ["BoltzTraP2 interpolated the bands from 273 irreducible k-points. The sums over the Fermi surface are at 300 K, without spin–orbit coupling. The plasma frequency is Drude's, unscreened. All electrons are taken to have one mean free path λ, which isn't calculated. Correlations that make electrons heavier are left out."], "structure": {"cell": {"a": 7.199, "c": 3.809}, "sites": [["Y", "1a", 0, 0, 0], ["Rh", "3j", 0.5333, 0.4667, 0], ["Rh", "3k", 0.197, 0.803, 0.5], ["As", "1c", "1/3", "2/3", 0], ["As", "3k", 0.8108, 0.1892, 0.5]], "relaxed_in": "r²SCAN", "starting_structure": "a calculated one, made by putting other elements into a structure from the Materials Project or the Crystallography Open Database and relaxing it with the learned potential PET-OMat"}, "values": {"plasma_frequency_eV": 2.63, "rms_fermi_velocity_1e5_m_per_s": 2.9, "resistivity_times_mean_free_path_1e-16_ohm_m2": 22.0, "lowest_plasma_frequency_eV": 2.54, "highest_plasma_frequency_eV": 2.79, "resistivity_times_mean_free_path_along_best_axis_1e-16_ohm_m2": 20.2, "resistivity_times_mean_free_path_along_worst_axis_1e-16_ohm_m2": 23.0}, "ground_state": {"method": "r²SCAN", "program": "dft", "energy_above_hull_meV_per_atom": 6, "magnetic_order": "none"}, "notes_on_the_results": {"notes": ["The plasma frequency is 2.54 eV in the ab plane and 2.79 along c, with a root mean square of 2.63. On their own k-mesh, these sums have 0.49 states per eV and atom at the Fermi level.", "The resistivity times λ is 23.0 × 10⁻¹⁶ Ω m² in the ab plane and 20.2 along c, with a harmonic mean of 22.0."]}, "run_times": {"this_property": ["r²SCAN single point with band energies (11 atoms, 360 k-points, bands at 56 k-points): 27 s on 4 vCPUs (AMD EPYC).", "r²SCAN single point with band energies, 4 runs (11 atoms, 360 k-points): from 13 s (bands at 108 k-points) to 30 s (bands at 320 k-points) on 16 vCPUs (AMD EPYC), summing to 87 s.", "BoltzTraP2, band interpolation and Boltzmann transport, 3 runs (11 atoms, 4 bands): from 3 s (56 irreducible k-points) to 3 s (273 irreducible k-points) on 4 vCPUs (Intel Xeon), summing to 9 s.", "Together these used 26 vCPU-minutes."]}}